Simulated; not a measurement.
{"material": "amorphous Si₀.₆Ca₀.₄O₁.₆ on GaN", "family": "amorphous insulators on GaN and silicon carbide", "design": {"channel": "GaN", "host": "Si", "guest": "Ca", "share": 0.4, "nitrogen": 0}, "what": "one periodic stack of amorphous Si₀.₆Ca₀.₄O₁.₆ and GaN(0001), with two interfaces", "formula": "Ca18Ga120H18N120O81Si27", "method": "Quenched from the melt with the learned potential PET-MAD, and partly relaxed in r²SCAN with the channel's inner planes held. The barriers use this stack's line-up, HSE06 edges for the channel, and dielectric-dependent PBE0 edges for the vibrating glass. The channel is two mirrored halves, whose backs are capped with hydrogen and face each other across a gap.", "check_against_measurements": {"summary": "Barriers for holes were compared with 18 photoemission values from three groups, mostly of simple oxides on GaN. A change of insulator within one group's values was 0.63 eV off, against 1.03 eV for predicting no change, but among the metal oxides alone it was hardly better than predicting no change. Barriers for electrons failed the same check (1.6 eV off, no better than no change), and oxynitrides, the interface's own dipole and the other properties are unchecked.", "properties": {"barrier for holes": {"bar": "missed, with an error in a change of 0.63 eV, where 0.5 was allowed and predicting no change gives 1.03", "least_change_taken_as_resolved": "0.65 eV"}}, "failed": {"barrier for electrons": "an error in a change of 1.63 eV, against a bar of 0.50 and 1.60 for predicting no change"}}, "known_limit": "Against 12 measured cases on GaN and SiC, ten of this method's conduction edges were within about 0.8 eV, as often high as low. MgO's was about 3 eV too low, and that of an oxide of Al and Ti 1.5 eV too high. So a change in the barrier for electrons between insulators was no better than predicting none.", "caveats": ["By our own rule, a cell is partly crystallised if its cations' strongest Bragg peak is over half a perfect crystal's. Glassy ones have 0.15 to 0.4 of it, and some lie between.", "The hybrid's gaps of these glasses can miss those of real films by about 2 eV either way. Silica's is 9.9 eV against a measured 8.9 (Afanas'ev and Stesmans, 2000), and MgO's barriers on GaN are 2.3 eV for holes and 0.1 for electrons, against a measured 1.2 and 2.8 (Supardan and colleagues, 2019)."], "against_photoemission": "This very pair wasn't compared. In the check's SiO₂ on GaN, the barrier for holes is within 0.1 eV of the median of 2 series of measurements (whose values span 1.2 eV). This design may miss by another amount.", "quench_ps": 13.8, "partly_crystallised": false, "strongest_bragg_peak_of_the_cations": 0.176, "barriers_ev": {"electrons": 3.896, "holes": 0.835}, "r2scan_gap_at_one_k_point_ev": 1.287, "largest_force_left_ev_angstrom": 0.092, "structure_from_learned_potential": {"lattice_angstrom": [[9.567, 5.524, 0.0], [-9.567, 5.524, 0.0], [0.0, 0.0, 48.467]], "sites_fractional": [["Ga", 0.0018, 0.4981, 0.5771], ["Ga", 0.1668, 0.8355, 0.5796], ["Ga", 0.9962, 0.9942, 0.5784], ["Ga", 0.1666, 0.3328, 0.5805], ["Ga", 0.3391, 0.6667, 0.5739], ["Ga", 0.3386, 0.175, 0.5781], ["Ga", 0.5107, 0.4986, 0.5806], ["Ga", 0.6679, 0.833, 0.5799], ["Ga", 0.4953, 0.0021, 0.5811], ["Ga", 0.6719, 0.3362, 0.5777], ["Ga", 0.8424, 0.6704, 0.5804], ["Ga", 0.8338, 0.1687, 0.5788], ["N", 0.1717, 0.6683, 0.5666], ["N", 0.3313, 0.0032, 0.5661], ["N", 0.1647, 0.1659, 0.5666], ["N", 0.3416, 0.4993, 0.5674], ["N", 0.5013, 0.8381, 0.5662], ["N", 0.5097, 0.3392, 0.5642], ["N", 0.6725, 0.6683, 0.5666], ["N", 0.8311, 0.0007, 0.5664], ["N", 0.6629, 0.1646, 0.5662], ["N", 0.8373, 0.5019, 0.5648], ["N", 0.0022, 0.8308, 0.5642], ["N", 0.003, 0.3321, 0.5648], ["Ga", 0.1661, 0.6673, 0.525], ["Ga", 0.333, 0.0004, 0.5258], ["Ga", 0.1659, 0.1662, 0.5259], ["Ga", 0.3346, 0.4981, 0.5254], ["Ga", 0.5019, 0.8359, 0.5252], ["Ga", 0.5017, 0.3346, 0.5246], ["Ga", 0.668, 0.6668, 0.5261], ["Ga", 0.8331, 0.0001, 0.5257], ["Ga", 0.6658, 0.1663, 0.5256], ["Ga", 0.8332, 0.5007, 0.5251], ["Ga", 0.9997, 0.8323, 0.525], ["Ga", 0.0003, 0.3326, 0.5251], ["N", 0.0, 0.5, 0.5121], ["N", 0.1667, 0.8333, 0.5121], ["N", 0.0, 0.0, 0.5121], ["N", 0.1667, 0.3333, 0.5121], ["N", 0.3333, 0.6667, 0.5121], ["N", 0.3333, 0.1667, 0.5121], ["N", 0.5, 0.5, 0.5121], ["N", 0.6667, 0.8333, 0.5121], ["N", 0.5, 0.0, 0.5121], ["N", 0.6667, 0.3333, 0.5121], ["N", 0.8333, 0.6667, 0.5121], ["N", 0.8333, 0.1667, 0.5121], ["Ga", 0.0, 0.5, 0.4717], ["Ga", 0.1667, 0.8333, 0.4717], ["Ga", 0.0, 0.0, 0.4717], ["Ga", 0.1667, 0.3333, 0.4717], ["Ga", 0.3333, 0.6667, 0.4717], ["Ga", 0.3333, 0.1667, 0.4717], ["Ga", 0.5, 0.5, 0.4717], ["Ga", 0.6667, 0.8333, 0.4717], ["Ga", 0.5, 0.0, 0.4717], ["Ga", 0.6667, 0.3333, 0.4717], ["Ga", 0.8333, 0.6667, 0.4717], ["Ga", 0.8333, 0.1667, 0.4717], ["N", 0.1667, 0.6667, 0.4585], ["N", 0.3333, 1.0, 0.4585], ["N", 0.1667, 0.1667, 0.4585], ["N", 0.3333, 0.5, 0.4585], ["N", 0.5, 0.8333, 0.4585], ["N", 0.5, 0.3333, 0.4585], ["N", 0.6667, 0.6667, 0.4585], ["N", 0.8333, 1.0, 0.4585], ["N", 0.6667, 0.1667, 0.4585], ["N", 0.8333, 0.5, 0.4585], ["N", 0.0, 0.8333, 0.4585], ["N", 1.0, 0.3333, 0.4585], ["Ga", 0.1667, 0.6667, 0.4181], ["Ga", 0.3333, 1.0, 0.4181], ["Ga", 0.1667, 0.1667, 0.4181], ["Ga", 0.3333, 0.5, 0.4181], ["Ga", 0.5, 0.8333, 0.4181], ["Ga", 0.5, 0.3333, 0.4181], ["Ga", 0.6667, 0.6667, 0.4181], ["Ga", 0.8333, 1.0, 0.4181], ["Ga", 0.6667, 0.1667, 0.4181], ["Ga", 0.8333, 0.5, 0.4181], ["Ga", 0.0, 0.8333, 0.4181], ["Ga", 1.0, 0.3333, 0.4181], ["N", 0.0, 0.5, 0.4049], ["N", 0.1667, 0.8333, 0.4049], ["N", 0.0, 0.0, 0.4049], ["N", 0.1667, 0.3333, 0.4049], ["N", 0.3333, 0.6667, 0.4049], ["N", 0.3333, 0.1667, 0.4049], ["N", 0.5, 0.5, 0.4049], ["N", 0.6667, 0.8333, 0.4049], ["N", 0.5, 0.0, 0.4049], ["N", 0.6667, 0.3333, 0.4049], ["N", 0.8333, 0.6667, 0.4049], ["N", 0.8333, 0.1667, 0.4049], ["Ga", 0.0, 0.5, 0.3646], ["Ga", 0.1667, 0.8333, 0.3646], ["Ga", 0.0, 0.0, 0.3646], ["Ga", 0.1667, 0.3333, 0.3646], ["Ga", 0.3333, 0.6667, 0.3646], ["Ga", 0.3333, 0.1667, 0.3646], ["Ga", 0.5, 0.5, 0.3646], ["Ga", 0.6667, 0.8333, 0.3646], ["Ga", 0.5, 0.0, 0.3646], ["Ga", 0.6667, 0.3333, 0.3646], ["Ga", 0.8333, 0.6667, 0.3646], ["Ga", 0.8333, 0.1667, 0.3646], ["N", 0.1667, 0.6667, 0.3513], ["N", 0.3333, 1.0, 0.3513], ["N", 0.1667, 0.1667, 0.3513], ["N", 0.3333, 0.5, 0.3513], ["N", 0.5, 0.8333, 0.3513], ["N", 0.5, 0.3333, 0.3513], ["N", 0.6667, 0.6667, 0.3513], ["N", 0.8333, 1.0, 0.3513], ["N", 0.6667, 0.1667, 0.3513], ["N", 0.8333, 0.5, 0.3513], ["N", 0.0, 0.8333, 0.3513], ["N", 1.0, 0.3333, 0.3513], ["H", 0.3333, 1.0, 0.3303], ["H", 0.1667, 0.1667, 0.3303], ["H", 0.3333, 0.5, 0.3303], ["H", 0.5, 0.8333, 0.3303], ["H", 0.6667, 0.6667, 0.3303], ["H", 0.6667, 0.1667, 0.3303], ["H", 0.8333, 0.5, 0.3303], ["H", 0.0, 0.8333, 0.3303], ["H", 1.0, 0.3333, 0.3303], ["Ga", 0.9996, 0.493, 0.0004], ["Ga", 0.1629, 0.8325, 0.9996], ["Ga", 0.9955, 0.9979, 0.0006], ["Ga", 0.1694, 0.3322, 0.0034], ["Ga", 0.3336, 0.6652, 0.9999], ["Ga", 0.3244, 0.1585, 0.9972], ["Ga", 0.5013, 0.4971, 0.9993], ["Ga", 0.6682, 0.8341, 0.0004], ["Ga", 0.4999, 0.0, 0.0002], ["Ga", 0.665, 0.3307, 0.9992], ["Ga", 0.8329, 0.6628, 0.9994], ["Ga", 0.8361, 0.1674, 0.0017], ["N", 0.1666, 0.666, 0.0116], ["N", 0.3315, 0.9982, 0.0122], ["N", 0.165, 0.1621, 0.0137], ["N", 0.3386, 0.5029, 0.0131], ["N", 0.4985, 0.8311, 0.0134], ["N", 0.4925, 0.3251, 0.0121], ["N", 0.6667, 0.6658, 0.0125], ["N", 0.8316, 0.9984, 0.014], ["N", 0.6667, 0.166, 0.0128], ["N", 0.8344, 0.4967, 0.0131], ["N", 0.996, 0.8297, 0.0134], ["N", 0.0023, 0.3328, 0.0155], ["Ga", 0.1667, 0.6668, 0.0531], ["Ga", 0.3331, 0.0005, 0.053], ["Ga", 0.167, 0.1654, 0.0538], ["Ga", 0.3351, 0.5013, 0.0537], ["Ga", 0.5, 0.8331, 0.0536], ["Ga", 0.4984, 0.3315, 0.0528], ["Ga", 0.6669, 0.6666, 0.0532], ["Ga", 0.8334, 0.9997, 0.054], ["Ga", 0.6667, 0.1671, 0.0534], ["Ga", 0.8335, 0.4995, 0.0533], ["Ga", 0.9991, 0.8324, 0.0535], ["Ga", 0.0001, 0.3336, 0.0547], ["N", 0.0, 0.5, 0.0668], ["N", 0.1667, 0.8333, 0.0668], ["N", 0.0, 0.0, 0.0668], ["N", 0.1667, 0.3333, 0.0668], ["N", 0.3333, 0.6667, 0.0668], ["N", 0.3333, 0.1667, 0.0668], ["N", 0.5, 0.5, 0.0668], ["N", 0.6667, 0.8333, 0.0668], ["N", 0.5, 0.0, 0.0668], ["N", 0.6667, 0.3333, 0.0668], ["N", 0.8333, 0.6667, 0.0668], ["N", 0.8333, 0.1667, 0.0668], ["Ga", 0.0, 0.5, 0.1072], ["Ga", 0.1667, 0.8333, 0.1072], ["Ga", 0.0, 0.0, 0.1072], ["Ga", 0.1667, 0.3333, 0.1072], ["Ga", 0.3333, 0.6667, 0.1072], ["Ga", 0.3333, 0.1667, 0.1072], ["Ga", 0.5, 0.5, 0.1072], ["Ga", 0.6667, 0.8333, 0.1072], ["Ga", 0.5, 0.0, 0.1072], ["Ga", 0.6667, 0.3333, 0.1072], ["Ga", 0.8333, 0.6667, 0.1072], ["Ga", 0.8333, 0.1667, 0.1072], ["N", 0.1667, 0.6667, 0.1204], ["N", 0.3333, 1.0, 0.1204], ["N", 0.1667, 0.1667, 0.1204], ["N", 0.3333, 0.5, 0.1204], ["N", 0.5, 0.8333, 0.1204], ["N", 0.5, 0.3333, 0.1204], ["N", 0.6667, 0.6667, 0.1204], ["N", 0.8333, 1.0, 0.1204], ["N", 0.6667, 0.1667, 0.1204], ["N", 0.8333, 0.5, 0.1204], ["N", 0.0, 0.8333, 0.1204], ["N", 1.0, 0.3333, 0.1204], ["Ga", 0.1667, 0.6667, 0.1608], ["Ga", 0.3333, 1.0, 0.1608], ["Ga", 0.1667, 0.1667, 0.1608], ["Ga", 0.3333, 0.5, 0.1608], ["Ga", 0.5, 0.8333, 0.1608], ["Ga", 0.5, 0.3333, 0.1608], ["Ga", 0.6667, 0.6667, 0.1608], ["Ga", 0.8333, 1.0, 0.1608], ["Ga", 0.6667, 0.1667, 0.1608], ["Ga", 0.8333, 0.5, 0.1608], ["Ga", 0.0, 0.8333, 0.1608], ["Ga", 1.0, 0.3333, 0.1608], ["N", 0.0, 0.5, 0.174], ["N", 0.1667, 0.8333, 0.174], ["N", 0.0, 0.0, 0.174], ["N", 0.1667, 0.3333, 0.174], ["N", 0.3333, 0.6667, 0.174], ["N", 0.3333, 0.1667, 0.174], ["N", 0.5, 0.5, 0.174], ["N", 0.6667, 0.8333, 0.174], ["N", 0.5, 0.0, 0.174], ["N", 0.6667, 0.3333, 0.174], ["N", 0.8333, 0.6667, 0.174], ["N", 0.8333, 0.1667, 0.174], ["Ga", 0.0, 0.5, 0.2143], ["Ga", 0.1667, 0.8333, 0.2143], ["Ga", 0.0, 0.0, 0.2143], ["Ga", 0.1667, 0.3333, 0.2143], ["Ga", 0.3333, 0.6667, 0.2143], ["Ga", 0.3333, 0.1667, 0.2143], ["Ga", 0.5, 0.5, 0.2143], ["Ga", 0.6667, 0.8333, 0.2143], ["Ga", 0.5, 0.0, 0.2143], ["Ga", 0.6667, 0.3333, 0.2143], ["Ga", 0.8333, 0.6667, 0.2143], ["Ga", 0.8333, 0.1667, 0.2143], ["N", 0.1667, 0.6667, 0.2276], ["N", 0.3333, 1.0, 0.2276], ["N", 0.1667, 0.1667, 0.2276], ["N", 0.3333, 0.5, 0.2276], ["N", 0.5, 0.8333, 0.2276], ["N", 0.5, 0.3333, 0.2276], ["N", 0.6667, 0.6667, 0.2276], ["N", 0.8333, 1.0, 0.2276], ["N", 0.6667, 0.1667, 0.2276], ["N", 0.8333, 0.5, 0.2276], ["N", 0.0, 0.8333, 0.2276], ["N", 1.0, 0.3333, 0.2276], ["H", 0.3333, 1.0, 0.2486], ["H", 0.1667, 0.1667, 0.2486], ["H", 0.3333, 0.5, 0.2486], ["H", 0.5, 0.8333, 0.2486], ["H", 0.6667, 0.6667, 0.2486], ["H", 0.6667, 0.1667, 0.2486], ["H", 0.8333, 0.5, 0.2486], ["H", 0.0, 0.8333, 0.2486], ["H", 1.0, 0.3333, 0.2486], ["Si", 0.2787, 0.0801, 0.7201], ["O", 0.0321, 0.2833, 0.9222], ["Ca", 0.8589, 0.0466, 0.9274], ["O", 0.6992, 0.2574, 0.7318], ["Ca", 0.0593, 0.6163, 0.6534], ["O", 0.3358, 0.585, 0.7657], ["O", 0.4439, 0.2044, 0.7227], ["Ca", 0.1801, 0.5412, 0.7247], ["O", 0.6594, 0.3501, 0.962], ["O", 0.5542, 0.5659, 0.7868], ["O", 0.6285, 0.7173, 0.6661], ["O", 0.9532, 0.0364, 0.6706], ["Si", 0.5203, 0.8554, 0.9517], ["Si", 0.5654, 0.2588, 0.7481], ["Si", 0.2762, 0.8201, 0.6975], ["Si", 0.3233, 0.7266, 0.7739], ["Si", 0.907, 0.893, 0.8352], ["O", 0.3341, 0.3457, 0.7673], ["Ca", 0.97, 0.3437, 0.8844], ["O", 0.8668, 0.4482, 0.9034], ["O", 0.5934, 0.0021, 0.7159], ["O", 0.4525, 0.6177, 0.8647], ["Si", 0.7812, 0.5217, 0.8932], ["O", 0.1279, 0.816, 0.617], ["O", 0.501, 0.981, 0.9624], ["O", 0.1733, 0.3456, 0.9659], ["O", 0.4355, 0.1645, 0.6564], ["Si", 0.1795, 0.2391, 0.7541], ["O", 0.2686, 0.1196, 0.9584], ["O", 0.0192, 0.842, 0.6627], ["O", 0.9948, 0.9872, 0.9626], ["O", 0.6537, 0.9994, 0.8371], ["Ca", 0.7248, 0.967, 0.6752], ["O", 0.661, 0.4942, 0.9169], ["Si", 0.9493, 0.8523, 0.8939], ["O", 0.7052, 0.4969, 0.6659], ["O", 0.964, 0.8757, 0.806], ["O", 0.6075, 0.0753, 0.6615], ["Ca", 0.7269, 0.672, 0.7065], ["O", 0.8702, 0.3688, 0.6606], ["Ca", 0.0546, 0.2509, 0.687], ["O", 0.004, 0.9007, 0.8625], ["O", 0.7465, 0.78, 0.8424], ["Ca", 0.0121, 0.6344, 0.9335], ["O", 0.8504, 0.1689, 0.7074], ["O", 0.5219, 0.4883, 0.9612], ["O", 0.3908, 0.5884, 0.6332], ["O", 0.0219, 0.4697, 0.9625], ["O", 0.183, 0.4324, 0.8657], ["O", 0.1652, 0.3555, 0.6172], ["Si", 0.0637, 0.9063, 0.6314], ["Si", 0.5225, 0.8425, 0.7271], ["O", 0.8188, 0.1952, 0.6157], ["Si", 0.1236, 0.9738, 0.949], ["O", 0.2059, 0.6798, 0.9133], ["O", 0.391, 0.2702, 0.6109], ["O", 0.9071, 0.6889, 0.8978], ["Ca", 0.0132, 0.7063, 0.7908], ["Ca", 0.8322, 0.4307, 0.8295], ["O", 0.3099, 0.3288, 0.657], ["O", 0.377, 0.7578, 0.7089], ["O", 0.3145, 0.4647, 0.8136], ["O", 0.7193, 0.4881, 0.8628], ["Ca", 0.8924, 0.9398, 0.7596], ["Ca", 0.3274, 0.3309, 0.9313], ["Si", 0.6884, 0.5563, 0.7726], ["O", 0.2811, 0.9346, 0.7194], ["O", 0.6271, 0.7864, 0.7235], ["Ca", 0.5931, 0.5584, 0.8366], ["O", 0.8842, 0.1923, 0.9653], ["Si", 0.7112, 0.5126, 0.6334], ["O", 0.9828, 0.476, 0.6144], ["Ca", 0.6332, 0.8367, 0.8747], ["Ca", 0.6641, 0.2789, 0.6835], ["O", 0.7609, 0.5286, 0.7987], ["Si", 0.8077, 0.1007, 0.8486], ["Si", 0.8489, 0.3409, 0.6285], ["O", 0.3605, 0.7862, 0.8046], ["O", 0.889, 0.2635, 0.8389], ["Si", 0.4564, 0.0248, 0.6495], ["O", 0.1753, 0.4675, 0.667], ["O", 0.9498, 0.9211, 0.6131], ["O", 0.795, 0.6938, 0.7561], ["O", 0.5303, 0.1716, 0.7755], ["O", 0.6207, 0.4275, 0.7498], ["O", 0.6619, 0.8638, 0.9624], ["O", 0.4912, 0.8159, 0.9186], ["Si", 0.6656, 0.4906, 0.9502], ["O", 0.0454, 0.583, 0.8231], ["O", 0.9337, 0.8741, 0.7129], ["Si", 0.0189, 0.9546, 0.6861], ["O", 0.624, 0.8048, 0.6163], ["O", 0.9199, 0.0514, 0.8365], ["O", 0.1883, 0.0665, 0.6348], ["O", 0.1282, 0.6806, 0.696], ["O", 0.4421, 0.988, 0.6171], ["O", 0.3322, 0.8909, 0.6669], ["Si", 0.5617, 0.6714, 0.6365], ["Si", 0.7375, 0.1277, 0.7313], ["O", 0.4651, 0.8468, 0.7578], ["O", 0.1338, 0.8413, 0.9619], ["Si", 0.3325, 0.4765, 0.88], ["O", 0.175, 0.686, 0.7608], ["O", 0.0835, 0.943, 0.9162], ["O", 0.8453, 0.6368, 0.6182], ["O", 0.1868, 0.0749, 0.693], ["O", 0.3723, 0.6982, 0.9595], ["O", 0.0605, 0.1805, 0.7773], ["O", 0.7549, 0.0682, 0.7602], ["Ca", 0.2505, 0.6219, 0.8366], ["O", 0.8102, 0.6265, 0.9617], ["Si", 0.3835, 0.4898, 0.7836], ["Si", 0.3333, 0.67, 0.9237], ["Si", 0.3298, 0.2086, 0.6411], ["O", 0.1922, 0.0993, 0.7452], ["O", 0.156, 0.3202, 0.7287], ["Si", 0.2594, 0.4376, 0.6437], ["Si", 0.0273, 0.328, 0.9532], ["Ca", 0.0941, 0.2698, 0.8203], ["O", 0.7042, 0.3646, 0.6185], ["Ca", 0.5749, 0.0079, 0.7935], ["O", 0.8177, 0.8657, 0.9026], ["O", 0.3365, 0.5329, 0.9138], ["O", 0.5822, 0.5391, 0.6207], ["O", 0.359, 0.3508, 0.8859], ["O", 0.8067, 0.0964, 0.8823]]}, "structure_after_r2scan": {"lattice_angstrom": [[9.567, 5.524, 0.0], [-9.567, 5.524, 0.0], [0.0, 0.0, 48.467]], "sites_fractional": [["Ga", 0.0024, 0.5, 0.5781], ["Ga", 0.1661, 0.8381, 0.5803], ["Ga", 0.9964, 0.997, 0.5779], ["Ga", 0.167, 0.3343, 0.5817], ["Ga", 0.3394, 0.6674, 0.5757], ["Ga", 0.3393, 0.1762, 0.5778], ["Ga", 0.5082, 0.496, 0.5807], ["Ga", 0.6681, 0.8331, 0.58], ["Ga", 0.4949, 0.0029, 0.5813], ["Ga", 0.6725, 0.3363, 0.5778], ["Ga", 0.8409, 0.6706, 0.5794], ["Ga", 0.8339, 0.1692, 0.5785], ["N", 0.172, 0.6705, 0.5674], ["N", 0.331, 0.0038, 0.566], ["N", 0.1656, 0.1684, 0.5666], ["N", 0.3408, 0.4998, 0.5675], ["N", 0.501, 0.8384, 0.5666], ["N", 0.5113, 0.3397, 0.5638], ["N", 0.6702, 0.667, 0.5665], ["N", 0.8303, 0.001, 0.566], ["N", 0.6629, 0.1652, 0.5661], ["N", 0.8378, 0.5022, 0.5648], ["N", 0.0016, 0.8323, 0.5642], ["N", 0.0043, 0.3345, 0.5653], ["Ga", 0.1665, 0.6677, 0.5256], ["Ga", 0.3328, 0.0004, 0.5259], ["Ga", 0.1661, 0.167, 0.526], ["Ga", 0.3344, 0.4984, 0.5258], ["Ga", 0.5013, 0.8356, 0.5256], ["Ga", 0.5021, 0.3348, 0.5246], ["Ga", 0.6675, 0.6665, 0.5261], ["Ga", 0.8327, 0.0001, 0.5256], ["Ga", 0.6655, 0.1663, 0.5257], ["Ga", 0.8335, 0.5006, 0.5252], ["Ga", 0.9999, 0.8326, 0.525], ["Ga", 0.0008, 0.3332, 0.5255], ["N", 0.0, 0.5, 0.5121], ["N", 0.1667, 0.8333, 0.5121], ["N", 0.0, 0.0, 0.5121], ["N", 0.1667, 0.3333, 0.5121], ["N", 0.3333, 0.6667, 0.5121], ["N", 0.3333, 0.1667, 0.5121], ["N", 0.5, 0.5, 0.5121], ["N", 0.6667, 0.8333, 0.5121], ["N", 0.5, 0.0, 0.5121], ["N", 0.6667, 0.3333, 0.5121], ["N", 0.8333, 0.6667, 0.5121], ["N", 0.8333, 0.1667, 0.5121], ["Ga", 0.0, 0.5, 0.4717], ["Ga", 0.1667, 0.8333, 0.4717], ["Ga", 0.0, 0.0, 0.4717], ["Ga", 0.1667, 0.3333, 0.4717], ["Ga", 0.3333, 0.6667, 0.4717], ["Ga", 0.3333, 0.1667, 0.4717], ["Ga", 0.5, 0.5, 0.4717], ["Ga", 0.6667, 0.8333, 0.4717], ["Ga", 0.5, 0.0, 0.4717], ["Ga", 0.6667, 0.3333, 0.4717], ["Ga", 0.8333, 0.6667, 0.4717], ["Ga", 0.8333, 0.1667, 0.4717], ["N", 0.1667, 0.6667, 0.4585], ["N", 0.3333, 1.0, 0.4585], ["N", 0.1667, 0.1667, 0.4585], ["N", 0.3333, 0.5, 0.4585], ["N", 0.5, 0.8333, 0.4585], ["N", 0.5, 0.3333, 0.4585], ["N", 0.6667, 0.6667, 0.4585], ["N", 0.8333, 1.0, 0.4585], ["N", 0.6667, 0.1667, 0.4585], ["N", 0.8333, 0.5, 0.4585], ["N", 0.0, 0.8333, 0.4585], ["N", 1.0, 0.3333, 0.4585], ["Ga", 0.1667, 0.6667, 0.4181], ["Ga", 0.3333, 1.0, 0.4181], ["Ga", 0.1667, 0.1667, 0.4181], ["Ga", 0.3333, 0.5, 0.4181], ["Ga", 0.5, 0.8333, 0.4181], ["Ga", 0.5, 0.3333, 0.4181], ["Ga", 0.6667, 0.6667, 0.4181], ["Ga", 0.8333, 1.0, 0.4181], ["Ga", 0.6667, 0.1667, 0.4181], ["Ga", 0.8333, 0.5, 0.4181], ["Ga", 0.0, 0.8333, 0.4181], ["Ga", 1.0, 0.3333, 0.4181], ["N", 0.0, 0.5, 0.4049], ["N", 0.1667, 0.8333, 0.4049], ["N", 0.0, 0.0, 0.4049], ["N", 0.1667, 0.3333, 0.4049], ["N", 0.3333, 0.6667, 0.4049], ["N", 0.3333, 0.1667, 0.4049], ["N", 0.5, 0.5, 0.4049], ["N", 0.6667, 0.8333, 0.4049], ["N", 0.5, 0.0, 0.4049], ["N", 0.6667, 0.3333, 0.4049], ["N", 0.8333, 0.6667, 0.4049], ["N", 0.8333, 0.1667, 0.4049], ["Ga", 0.0, 0.5, 0.3646], ["Ga", 0.1667, 0.8333, 0.3646], ["Ga", 0.0, 0.0, 0.3646], ["Ga", 0.1667, 0.3333, 0.3646], ["Ga", 0.3333, 0.6667, 0.3646], ["Ga", 0.3333, 0.1667, 0.3646], ["Ga", 0.5, 0.5, 0.3646], ["Ga", 0.6667, 0.8333, 0.3646], ["Ga", 0.5, 0.0, 0.3646], ["Ga", 0.6667, 0.3333, 0.3646], ["Ga", 0.8333, 0.6667, 0.3646], ["Ga", 0.8333, 0.1667, 0.3646], ["N", 0.1667, 0.6667, 0.3513], ["N", 0.3333, 1.0, 0.3513], ["N", 0.1667, 0.1667, 0.3513], ["N", 0.3333, 0.5, 0.3513], ["N", 0.5, 0.8333, 0.3513], ["N", 0.5, 0.3333, 0.3513], ["N", 0.6667, 0.6667, 0.3513], ["N", 0.8333, 1.0, 0.3513], ["N", 0.6667, 0.1667, 0.3513], ["N", 0.8333, 0.5, 0.3513], ["N", 0.0, 0.8333, 0.3513], ["N", 1.0, 0.3333, 0.3513], ["H", 0.3333, 1.0, 0.3303], ["H", 0.1667, 0.1667, 0.3303], ["H", 0.3333, 0.5, 0.3303], ["H", 0.5, 0.8333, 0.3303], ["H", 0.6667, 0.6667, 0.3303], ["H", 0.6667, 0.1667, 0.3303], ["H", 0.8333, 0.5, 0.3303], ["H", 0.0, 0.8333, 0.3303], ["H", 1.0, 0.3333, 0.3303], ["Ga", 0.9986, 0.494, 0.0002], ["Ga", 0.1616, 0.8336, 0.9993], ["Ga", 0.9945, 0.9988, 0.0004], ["Ga", 0.1676, 0.3324, 0.0026], ["Ga", 0.3323, 0.666, 1.0], ["Ga", 0.3233, 0.1594, 0.9968], ["Ga", 0.4999, 0.4977, 0.9993], ["Ga", 0.6671, 0.8349, 0.0004], ["Ga", 0.499, 0.001, 0.0002], ["Ga", 0.6639, 0.3318, 0.9989], ["Ga", 0.8315, 0.6636, 0.9993], ["Ga", 0.8352, 0.1683, 0.0016], ["N", 0.1655, 0.6671, 0.0116], ["N", 0.3304, 0.999, 0.0121], ["N", 0.1643, 0.1633, 0.0135], ["N", 0.3366, 0.5029, 0.0129], ["N", 0.4976, 0.8318, 0.0135], ["N", 0.4916, 0.3258, 0.0121], ["N", 0.6656, 0.6666, 0.0126], ["N", 0.8308, 0.9993, 0.0139], ["N", 0.666, 0.1673, 0.0127], ["N", 0.8335, 0.4975, 0.013], ["N", 0.9948, 0.8306, 0.0134], ["N", 0.0017, 0.3339, 0.0154], ["Ga", 0.1664, 0.6669, 0.053], ["Ga", 0.3329, 0.0006, 0.0529], ["Ga", 0.167, 0.1658, 0.0535], ["Ga", 0.3347, 0.501, 0.0535], ["Ga", 0.4999, 0.8332, 0.0536], ["Ga", 0.4981, 0.3314, 0.0527], ["Ga", 0.6668, 0.6667, 0.0531], ["Ga", 0.8333, 0.9999, 0.0539], ["Ga", 0.6666, 0.1674, 0.0533], ["Ga", 0.8333, 0.4996, 0.0532], ["Ga", 0.9988, 0.8325, 0.0534], ["Ga", 0.0002, 0.3337, 0.0545], ["N", 0.0, 0.5, 0.0668], ["N", 0.1667, 0.8333, 0.0668], ["N", 0.0, 0.0, 0.0668], ["N", 0.1667, 0.3333, 0.0668], ["N", 0.3333, 0.6667, 0.0668], ["N", 0.3333, 0.1667, 0.0668], ["N", 0.5, 0.5, 0.0668], ["N", 0.6667, 0.8333, 0.0668], ["N", 0.5, 0.0, 0.0668], ["N", 0.6667, 0.3333, 0.0668], ["N", 0.8333, 0.6667, 0.0668], ["N", 0.8333, 0.1667, 0.0668], ["Ga", 0.0, 0.5, 0.1072], ["Ga", 0.1667, 0.8333, 0.1072], ["Ga", 0.0, 0.0, 0.1072], ["Ga", 0.1667, 0.3333, 0.1072], ["Ga", 0.3333, 0.6667, 0.1072], ["Ga", 0.3333, 0.1667, 0.1072], ["Ga", 0.5, 0.5, 0.1072], ["Ga", 0.6667, 0.8333, 0.1072], ["Ga", 0.5, 0.0, 0.1072], ["Ga", 0.6667, 0.3333, 0.1072], ["Ga", 0.8333, 0.6667, 0.1072], ["Ga", 0.8333, 0.1667, 0.1072], ["N", 0.1667, 0.6667, 0.1204], ["N", 0.3333, 1.0, 0.1204], ["N", 0.1667, 0.1667, 0.1204], ["N", 0.3333, 0.5, 0.1204], ["N", 0.5, 0.8333, 0.1204], ["N", 0.5, 0.3333, 0.1204], ["N", 0.6667, 0.6667, 0.1204], ["N", 0.8333, 1.0, 0.1204], ["N", 0.6667, 0.1667, 0.1204], ["N", 0.8333, 0.5, 0.1204], ["N", 0.0, 0.8333, 0.1204], ["N", 1.0, 0.3333, 0.1204], ["Ga", 0.1667, 0.6667, 0.1608], ["Ga", 0.3333, 1.0, 0.1608], ["Ga", 0.1667, 0.1667, 0.1608], ["Ga", 0.3333, 0.5, 0.1608], ["Ga", 0.5, 0.8333, 0.1608], ["Ga", 0.5, 0.3333, 0.1608], ["Ga", 0.6667, 0.6667, 0.1608], ["Ga", 0.8333, 1.0, 0.1608], ["Ga", 0.6667, 0.1667, 0.1608], ["Ga", 0.8333, 0.5, 0.1608], ["Ga", 0.0, 0.8333, 0.1608], ["Ga", 1.0, 0.3333, 0.1608], ["N", 0.0, 0.5, 0.174], ["N", 0.1667, 0.8333, 0.174], ["N", 0.0, 0.0, 0.174], ["N", 0.1667, 0.3333, 0.174], ["N", 0.3333, 0.6667, 0.174], ["N", 0.3333, 0.1667, 0.174], ["N", 0.5, 0.5, 0.174], ["N", 0.6667, 0.8333, 0.174], ["N", 0.5, 0.0, 0.174], ["N", 0.6667, 0.3333, 0.174], ["N", 0.8333, 0.6667, 0.174], ["N", 0.8333, 0.1667, 0.174], ["Ga", 0.0, 0.5, 0.2143], ["Ga", 0.1667, 0.8333, 0.2143], ["Ga", 0.0, 0.0, 0.2143], ["Ga", 0.1667, 0.3333, 0.2143], ["Ga", 0.3333, 0.6667, 0.2143], ["Ga", 0.3333, 0.1667, 0.2143], ["Ga", 0.5, 0.5, 0.2143], ["Ga", 0.6667, 0.8333, 0.2143], ["Ga", 0.5, 0.0, 0.2143], ["Ga", 0.6667, 0.3333, 0.2143], ["Ga", 0.8333, 0.6667, 0.2143], ["Ga", 0.8333, 0.1667, 0.2143], ["N", 0.1667, 0.6667, 0.2276], ["N", 0.3333, 1.0, 0.2276], ["N", 0.1667, 0.1667, 0.2276], ["N", 0.3333, 0.5, 0.2276], ["N", 0.5, 0.8333, 0.2276], ["N", 0.5, 0.3333, 0.2276], ["N", 0.6667, 0.6667, 0.2276], ["N", 0.8333, 1.0, 0.2276], ["N", 0.6667, 0.1667, 0.2276], ["N", 0.8333, 0.5, 0.2276], ["N", 0.0, 0.8333, 0.2276], ["N", 1.0, 0.3333, 0.2276], ["H", 0.3333, 1.0, 0.2486], ["H", 0.1667, 0.1667, 0.2486], ["H", 0.3333, 0.5, 0.2486], ["H", 0.5, 0.8333, 0.2486], ["H", 0.6667, 0.6667, 0.2486], ["H", 0.6667, 0.1667, 0.2486], ["H", 0.8333, 0.5, 0.2486], ["H", 0.0, 0.8333, 0.2486], ["H", 1.0, 0.3333, 0.2486], ["Si", 0.2612, 0.0871, 0.7208], ["O", 0.0222, 0.2858, 0.9214], ["Ca", 0.8504, 0.0502, 0.9269], ["O", 0.6881, 0.2807, 0.7346], ["Ca", 0.0143, 0.635, 0.6538], ["O", 0.3273, 0.5924, 0.7647], ["O", 0.4251, 0.2106, 0.7245], ["Ca", 0.1852, 0.5509, 0.721], ["O", 0.6568, 0.3521, 0.9618], ["O", 0.5294, 0.5618, 0.7902], ["O", 0.6204, 0.7117, 0.6665], ["O", 0.9428, 0.0513, 0.6706], ["Si", 0.5178, 0.8565, 0.9519], ["Si", 0.5469, 0.2725, 0.7496], ["Si", 0.2596, 0.8307, 0.6966], ["Si", 0.3058, 0.7279, 0.7733], ["Si", 0.8957, 0.8964, 0.8356], ["O", 0.311, 0.3493, 0.7673], ["Ca", 0.9534, 0.3431, 0.8837], ["O", 0.8593, 0.4519, 0.9046], ["O", 0.562, 0.0305, 0.7196], ["O", 0.439, 0.6218, 0.8647], ["Si", 0.7748, 0.5244, 0.8932], ["O", 0.1252, 0.8295, 0.6175], ["O", 0.5006, 0.9832, 0.9625], ["O", 0.1681, 0.3448, 0.9651], ["O", 0.4445, 0.177, 0.6556], ["Si", 0.1576, 0.2443, 0.7533], ["O", 0.2666, 0.1214, 0.9581], ["O", 0.013, 0.8586, 0.6626], ["O", 0.9925, 0.9898, 0.9624], ["O", 0.6357, 0.996, 0.8371], ["Ca", 0.7115, 0.9585, 0.6773], ["O", 0.6537, 0.4975, 0.9168], ["Si", 0.9429, 0.8554, 0.8938], ["O", 0.7334, 0.5095, 0.6649], ["O", 0.9518, 0.8797, 0.8062], ["O", 0.5995, 0.0678, 0.662], ["Ca", 0.7082, 0.685, 0.7096], ["O", 0.8728, 0.3577, 0.6611], ["Ca", 0.0159, 0.2642, 0.6858], ["O", 0.9963, 0.9062, 0.8625], ["O", 0.7372, 0.7806, 0.8436], ["Ca", 0.0076, 0.6373, 0.9331], ["O", 0.8184, 0.1769, 0.7085], ["O", 0.5183, 0.4892, 0.9613], ["O", 0.3895, 0.5933, 0.6316], ["O", 0.0189, 0.4722, 0.9622], ["O", 0.1691, 0.4389, 0.8668], ["O", 0.1646, 0.3579, 0.6185], ["Si", 0.0667, 0.9253, 0.6318], ["Si", 0.5072, 0.8683, 0.7269], ["O", 0.8217, 0.1994, 0.615], ["Si", 0.1207, 0.9761, 0.9487], ["O", 0.2043, 0.6882, 0.9139], ["O", 0.3943, 0.2759, 0.6099], ["O", 0.901, 0.6919, 0.8974], ["Ca", 0.0071, 0.7108, 0.7918], ["Ca", 0.8113, 0.4279, 0.8273], ["O", 0.3317, 0.3481, 0.6563], ["O", 0.367, 0.777, 0.7079], ["O", 0.2826, 0.4678, 0.8131], ["O", 0.7117, 0.4878, 0.8629], ["Ca", 0.8769, 0.9529, 0.7614], ["Ca", 0.3284, 0.3343, 0.9302], ["Si", 0.6663, 0.5673, 0.7738], ["O", 0.2581, 0.9387, 0.7193], ["O", 0.6224, 0.828, 0.7198], ["Ca", 0.5813, 0.5588, 0.8383], ["O", 0.8801, 0.1945, 0.9651], ["Si", 0.714, 0.5158, 0.6329], ["O", 0.9836, 0.4838, 0.6157], ["Ca", 0.6228, 0.8389, 0.875], ["Ca", 0.6692, 0.2733, 0.6848], ["O", 0.7514, 0.5437, 0.798], ["Si", 0.7893, 0.0992, 0.8485], ["Si", 0.8526, 0.3428, 0.6288], ["O", 0.3364, 0.7867, 0.8041], ["O", 0.8667, 0.2617, 0.8388], ["Si", 0.4523, 0.0296, 0.6495], ["O", 0.1865, 0.4714, 0.6696], ["O", 0.9533, 0.9381, 0.6132], ["O", 0.7557, 0.7085, 0.7568], ["O", 0.5146, 0.1863, 0.7772], ["O", 0.5972, 0.4403, 0.7508], ["O", 0.6588, 0.863, 0.9624], ["O", 0.488, 0.8176, 0.9189], ["Si", 0.662, 0.4925, 0.9501], ["O", 0.0261, 0.5777, 0.8229], ["O", 0.9167, 0.8841, 0.7121], ["Si", 0.0085, 0.9698, 0.6862], ["O", 0.6279, 0.8049, 0.6163], ["O", 0.9034, 0.0525, 0.8364], ["O", 0.1928, 0.0827, 0.6356], ["O", 0.1163, 0.6866, 0.694], ["O", 0.4397, 0.9923, 0.617], ["O", 0.3191, 0.9058, 0.6666], ["Si", 0.5595, 0.6713, 0.6364], ["Si", 0.7151, 0.1439, 0.7341], ["O", 0.4493, 0.8518, 0.7583], ["O", 0.1304, 0.8434, 0.9617], ["Si", 0.3195, 0.4806, 0.88], ["O", 0.1595, 0.6867, 0.7594], ["O", 0.0793, 0.9448, 0.916], ["O", 0.8452, 0.642, 0.6171], ["O", 0.1756, 0.0859, 0.6931], ["O", 0.3693, 0.7006, 0.9598], ["O", 0.0371, 0.1857, 0.7763], ["O", 0.734, 0.0812, 0.7623], ["Ca", 0.2323, 0.6265, 0.8372], ["O", 0.8071, 0.6281, 0.9616], ["Si", 0.3607, 0.4916, 0.7843], ["Si", 0.3289, 0.6732, 0.924], ["Si", 0.3389, 0.2219, 0.6409], ["O", 0.1698, 0.1031, 0.7453], ["O", 0.1342, 0.3225, 0.7275], ["Si", 0.2627, 0.4433, 0.6448], ["Si", 0.0227, 0.3299, 0.9525], ["Ca", 0.0684, 0.2746, 0.8187], ["O", 0.7076, 0.3677, 0.6184], ["Ca", 0.5477, 0.0125, 0.7947], ["O", 0.8122, 0.8691, 0.9029], ["O", 0.3286, 0.5346, 0.9143], ["O", 0.5827, 0.5392, 0.6214], ["O", 0.3511, 0.3572, 0.8849], ["O", 0.7909, 0.095, 0.8822]]}, "definitions": "The barrier for holes is the channel's valence edge less the insulator's, and that for electrons is the insulator's conduction edge less the channel's. By our own rule, the glass's valence edge passes over one filled level for every 20 anions, which in oxides usually puts it 0.2 to 0.7 eV under the highest, and with nitrogen can put it further. Its conduction edge passes over up to as many empty levels that are spread over fewer than ten atoms.", "run_times": ["r²SCAN and HSE06 on the channel's crystal (4 atoms): 11 s on 16 vCPUs (Intel Xeon).", "melt, quench and vibrations of the glass with PET-MAD, 6 runs (117 atoms): 1,856 to 2,880 s each on 4 vCPUs (AMD EPYC).", "r²SCAN relaxation of the glass in the DFT code, 6 runs (117 atoms): 149 to 402 s each on 16 vCPUs (AMD EPYC).", "levels of the glass in the DFT code, once with HSE06 and twice with dielectric-dependent PBE0, 6 runs (117 atoms): 276 to 575 s each on 16 vCPUs (AMD EPYC).", "melt and quench of the insulator on the channel with PET-MAD, 10 runs (294 atoms): 819 to 5,974 s each on 16 vCPUs (AMD EPYC, Intel Xeon).", "r²SCAN relaxation of the stack in the DFT code, 10 runs (384 atoms): 336 to 819 s each on 16 vCPUs (AMD EPYC, Intel Xeon)."]}